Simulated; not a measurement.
{"formula": "LiBrO4·3H2O", "space_group": "P6_3mc", "property": "piezoelectric response", "method": {"name": "r²SCAN+rVV10, from the Berry phases and stresses of strained cells, the Born charges and the vibrations at Γ, at 0 K, with the response to a field in r²SCAN", "program": "dft", "known_error": "In our tests of r²SCAN on three crystals like wurtzite, d₃₃ was 2 to 20% from the measured one, and a soft crystal's coefficients, or those whose electrons' and atoms' parts largely cancel, can be much further off."}, "notes": ["The H nuclei's zero-point motion is left out, and can change the response greatly where a hydrogen bond is short or a group of atoms turns easily.", "The coefficients are the independent ones of one domain, in Voigt's notation, with x along a and y in the plane of a and b. e is for a held strain, and d for a free crystal. Both change sign in the inverted crystal.", "The remaining notes are on the crystal's structure and ground state.", "The gap in r²SCAN+rVV10 is typically 20 to 30% too narrow, by our tests."], "caution": "Some of these results are doubtful; see the notes after them.", "values": {"largest_longitudinal_e_C_per_m2": 0.13, "largest_longitudinal_d_pC_per_N": 3.7, "largest_shear_d_pC_per_N": 2.9, "size_of_hydrostatic_d_pC_per_N": 4.0, "largest_longitudinal_g_mV_m_per_N": 77.9, "largest_thickness_coupling_k2_percent": 1.1, "largest_shear_thickness_coupling_k2_percent": 0.3, "largest_clamped_film_e31f_C_per_m2": 0.05, "largest_harvesting_figure_GPa": 0.06, "e_C_per_m2": {"e15": 0.01, "e31": -0.06, "e33": -0.13}, "d_pC_per_N": {"d15": 0.4, "d31": -0.1, "d33": -3.7}, "elastic_constants_GPa": {"C11": 63.3, "C12": 24.5, "C13": 12.0, "C33": 34.7, "C44": 12.0}}, "structure": {"cell": {"a": 7.719, "c": 5.309}, "sites": [["Li", "2a", 0, 0, 0], ["H", "12d", 0.0652, 0.3301, 0.2463], ["Br", "2b", "1/3", "2/3", 0.7861], ["O", "2b", "1/3", "2/3", 0.0908], ["O", "6c", 0.1209, 0.8791, 0.2498], ["O", "6c", 0.4475, 0.5525, 0.6802]], "relaxed_in": "r²SCAN+rVV10", "starting_structure": "a measured one from the Crystallography Open Database"}, "ground_state": {"method": "r²SCAN+rVV10", "program": "dft", "energy_above_hull_meV_per_atom": 93, "magnetic_order": "none"}, "notes_on_the_results": {"notes": ["The longitudinal e is largest in size along c, at −0.13 C/m². Of that, −0.15 comes from the electrons with the atoms held, and +0.02 from the atoms' shifts.", "A plate's most nearly longitudinal thickness vibration has a coupling k² of up to 1.1%, with the plate's normal along c. Along it, the static permittivity with the cell held is 5.4, and the stiffness against stretching is 35 GPa. A shear thickness vibration's k² is up to 0.3%, with the normal along any direction 36° from c. Its motion is along (x, y, z) = (−0.66, 0.00, 0.75) if the normal lies between x and z, with an e of 0.05 C/m² in size and a stiffness at zero field of 16.8 GPa. The static permittivity along that normal is 5.4.", "In a film that its substrate holds in the plane, the transverse coefficient e₃₁,f, which is the charge on its faces for a stretch in the plane, is up to 0.05 C/m² in size, with the film's normal along any direction 51° from c. With that normal, e₃₁,f is −0.05 C/m² for a stretch along (x, y, z) = (−0.63, 0.00, 0.78) if the normal lies between x and z, against −0.02 for one across that. Of the −0.05, −0.15 comes from the electrons with the atoms held, and +0.10 from the atoms' shifts, to which the vibration at 859 cm⁻¹ (75% O and 22% Br, by kinetic energy) gives +0.16. The harvesting figure e₃₁,f²/ε is up to 0.06 GPa, with the normal along any direction 51° from c, where the film's relative permittivity is 5.4.", "In size, the largest longitudinal d is 3.7 pC/N, along c. The largest voltage coefficient g of a plate with electrodes on its faces, which is d over the free crystal's permittivity, both along its normal, is 77.9 mV m/N, along c. The largest shear coefficient of any cut is 2.9 pC/N in size, with the field along any direction 34° from c, and the shear in a plane that contains the field. The hydrostatic coefficient, which is the polarisation that an equal pressure on all sides gives, is 4.0 pC/N in size. For a field along the polar axis, in whichever sense gives the larger result, the least of the three principal strain coefficients is 0.1 pC/N. That is no further from zero than its error of 0.8 pC/N, so its sign isn't settled.", "Without the outer atoms of its molecular groups or complex anions, the crystal is within 0.2 Å of having an inversion centre. So the effect rests on the orientation that those have here.", "The remaining notes are on the crystal's structure and ground state.", "Its volume ends 7% smaller than in the measured structure from which it began. The calculation leaves out thermal and zero-point expansion."]}, "run_times": {"this_property": ["r²SCAN+rVV10 finite-difference Γ-point phonons with their ground state (30 atoms, 45 k-points): 81 s on 16 vCPUs (AMD EPYC).", "r²SCAN DFPT permittivity and Born charges with their ground state (30 atoms, 45 k-points, further k-points of its own for the field's response): 15 s on 16 vCPUs (AMD EPYC).", "r²SCAN+rVV10 single point with Berry-phase polarisation, 3 runs (30 atoms, 80 k-points): 15 s each on 4 vCPUs (AMD EPYC), summing to 45 s.", "r²SCAN+rVV10 single point with Berry-phase polarisation, 2 runs (30 atoms, 80 k-points): 9 s each on 16 vCPUs (AMD EPYC).", "Together these used 33 vCPU-minutes."]}}